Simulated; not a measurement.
{"formula": "NbRu", "space_group": "Pmma", "property": "electric field gradients and quadrupole couplings", "method": {"name": "r²SCAN", "program": "dft", "known_error": "In our tests on 74 crystals, none a known magnet or with a U, 83 quadrupole couplings lay typically 10% from the measured ones, but small ones can be far off, and in four salts with nearly degenerate d orbitals Fe's Mössbauer splittings were mostly 1.6 to 3 times too large."}, "notes": ["The gradients are for atoms at rest. Vzz is the tensor's principal value of largest size. A coupling is the size of eQVzz/h, for the isotope's tabulated quadrupole moment Q (Stone, IAEA, INDC(NDS)-0833, 2021). A site's number counts its element's sites in the structure's order.", "The gradients are those of the magnetic state, whose order, uneven filling of the orbitals or slight distortion can give a site a gradient or an asymmetry that the structure's symmetry forbids. Where it makes a site's atoms differ, the largest is given. An NQR line leaves out the hyperfine field of that order, which would split it."], "caution": "Some of these results are doubtful; see the notes after them.", "structure": {"cell": {"a": 13.636, "b": 3.066, "c": 4.535}, "sites": [["Nb", "2e", 0.25, 0, 0.182], ["Nb", "4i", 0.0752, 0, 0.692], ["Ru", "2f", 0.25, 0.5, 0.6769], ["Ru", "4j", 0.0943, 0.5, 0.1824]], "relaxed_in": "r²SCAN", "starting_structure": "a calculated one from the Open Quantum Materials Database"}, "values": {"sites": {"Nb1": {"Vzz_1e21_V_per_m2": 2.6, "asymmetry": 0.34, "Vzz_axis": "along c", "isotope": "93Nb", "quadrupole_coupling_size_MHz": 20.1, "highest_NQR_line_MHz": 3.32}, "Nb2": {"Vzz_1e21_V_per_m2": -1.43, "asymmetry": 0.11, "Vzz_axis": "at 54° to its shortest bond (to Nb)", "isotope": "93Nb", "quadrupole_coupling_size_MHz": 11.0, "highest_NQR_line_MHz": 1.84}, "Ru1": {"Vzz_1e21_V_per_m2": 3.49, "asymmetry": 0.2, "isotope": "101Ru", "quadrupole_coupling_size_MHz": 38.8, "highest_NQR_line_MHz": 11.6}, "Ru2": {"Vzz_1e21_V_per_m2": -4.58, "asymmetry": 0.39, "isotope": "101Ru", "quadrupole_coupling_size_MHz": 51.0, "highest_NQR_line_MHz": 14.9}}}, "ground_state": {"method": "r²SCAN", "program": "dft", "energy_above_hull_meV_per_atom": 18, "magnetic_order": "antiferromagnetic"}, "notes_on_the_results": {"notes": ["By Löwdin's projections, Nb1's d orbitals hold 4.11 electrons, and dxy + dx²−y² − (dxz + dyz)/2 − dz² is +0.07, with z along the axis of Vzz; Nb2's d orbitals hold 4.18 electrons, and dxy + dx²−y² − (dxz + dyz)/2 − dz² is −0.02, with z along the axis of Vzz. These counts move charge from anions to cations, so they compare only between sites with like neighbours, and to about 0.03 electron. A positive imbalance makes Vzz more positive, but uneven p orbitals, which aren't counted, often outweigh it.", "At Ru1 and Ru2, a coarser mesh of k-points may change the gradient by up to a quarter, or by 0.04 × 10²¹ V/m² where it is small.", "The remaining notes are on the crystal's structure and ground state.", "The crystal lies 18 meV per atom above another structure of this formula, one built by analogy with a form of Nb₅VRu₆, in space group Immm.", "DFT often gives a metal weak moments that the real one lacks, so this one's may not be real."]}, "run_times": {"this_property": ["r²SCAN single point with electric field gradients, 2 runs (24 atoms, spin-polarised): 99 s (234 k-points) and 3.9 min (528 k-points) on 16 vCPUs (Intel Xeon).", "r²SCAN single point (24 atoms, 234 k-points, spin-polarised): 1.9 min on 16 vCPUs (Intel Xeon).", "Together these used 2.0 vCPU-hours."]}}